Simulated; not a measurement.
{"formula": "Ba2AlNbO6", "space_group": "Fm-3m", "property": "point defect", "of": {"defect": "Mn on Nb's site"}, "method": {"name": "HSE06 supercell at one k-point, with the atoms held where r²SCAN left them after a search in PBEsol, and corrected for its size", "program": "VASP 6.6.1, with our DFT code for the band gap and the permittivities, and pydefect 0.10.1 for the correction", "known_error": "Twelve levels of V to Ni in five semiconductors, none an oxide or halide, lay 0.2 eV too near the valence band on average and up to 0.75."}, "notes": ["Only the nearest neighbours are listed, so longer bonds may be left out.", "In such a compound of Nb, HSE06's gap may be too wide as well as too narrow, and the levels' depths err with it.", "The remaining notes are on the crystal's structure and ground state.", "In a wide-gap oxide of Ti, V, Nb, Ta, Mo or W, the gap in r²SCAN is typically 0 to 15% below the measured edge of absorption, by our tests."], "caution": "Some of these results are doubtful; see the notes after them.", "values": {"host_band_gap_eV": 4.49, "stable_charges": null, "transition_levels": [{"charges": "+2/+1", "above_valence_band_eV": null, "below_conduction_band_eV": null}, {"charges": "+1/0", "above_valence_band_eV": null, "below_conduction_band_eV": null}, {"charges": "0/-1", "above_valence_band_eV": null, "below_conduction_band_eV": null}, {"charges": "-1/-2", "above_valence_band_eV": null, "below_conduction_band_eV": null}, {"charges": "-2/-3", "above_valence_band_eV": null, "below_conduction_band_eV": null}]}, "structure": {"cell": {"a": 7.976}, "sites": [["Ba", "8c", 0.25, 0.25, 0.25], ["Al", "4a", 0, 0, 0], ["Nb", "4b", 0.5, 0.5, 0.5], ["O", "24e", 0.2476, 0, 0]], "relaxed_in": "r²SCAN", "starting_structure": "a calculated one from the Alexandria database"}, "ground_state": {"method": "r²SCAN", "program": "our DFT code", "energy_above_hull_meV_per_atom": 10, "magnetic_order": "none"}, "notes_on_the_results": {"notes": ["Charges from +2 to −4 were calculated, in a supercell of 60 atoms whose images lie 9.8 Å apart. There, at one mean-value k-point, away from Γ, VASP relaxed 36 defect structures with PBEsol, and then, with r²SCAN, the best at each charge that the defect held. A relaxation stops, often at its first step in the second functional, once it is predicted to gain under 4 meV more in the first or 8 meV in the second, and that gain is counted. One that runs out of steps may have up to 50 meV left. The size correction (after Kumagai and Oba) uses a static permittivity of 28.", "VASP then ran HSE06 on seven of the defect's structures and on the perfect cell, with the atoms held. Those are the states that were stable in r²SCAN or might become so, with any other spin that lay lowest in PBEsol but that neither of the two could hold, and the hybrid hasn't tested any other charge. The valence-band top is the perfect cell's highest level, moved by r²SCAN's step from its k-point to the true top, and the gap of 4.5 eV is HSE06's by our DFT code.", "As the Fermi level rises through the gap, the defect's charge seems to go from +2 to +1, then 0, then −1, then −2, then −3. (+2/+1) isn't settled, and came out 0.03 eV above the valence-band top and 4.46 eV below the conduction-band bottom. (+1/0) isn't settled, and came out 0.30 eV above the valence-band top and 4.19 eV below the conduction-band bottom. (0/−1) isn't settled, and came out 0.56 eV above the valence-band top and 3.93 eV below the conduction-band bottom. (−1/−2) isn't settled, and came out 2.28 eV above the valence-band top and 2.20 eV below the conduction-band bottom. (−2/−3) isn't settled, and came out 3.00 eV above the valence-band top and 1.48 eV below the conduction-band bottom.", "Counting from the valence-band top, the study from r²SCAN's energies, in the same gap, has (+2/+1) at 0.50 eV; (+1/0) at 0.75 eV; (0/−1) at 1.05 eV; (−1/−2) at 2.99 eV; (−2/−3) at 3.49 eV.", "At a charge of +2, with two unpaired electrons and 52% of the atoms' spin on one Mn, it has 6 O at 1.80 to 1.92 Å, where Nb had 6 O at 2.01 Å. At a charge of +1, with three unpaired electrons and 60% of the atoms' spin on one Mn, it has 6 O at 1.88 to 1.96 Å, where Nb had 6 O at 2.01 Å. At a charge of 0, with four unpaired electrons and 73% of the atoms' spin on one Mn, it has 6 O at 1.96 Å, where Nb had 6 O at 2.01 Å. At a charge of −1, with three unpaired electrons and 97% of the atoms' spin on one Mn, it has 6 O at 1.98 Å, where Nb had 6 O at 2.01 Å. At a charge of −2, with four unpaired electrons and 96% of the atoms' spin on one Mn, it has 6 O at 1.99 to 2.18 Å, where Nb had 6 O at 2.01 Å.", "In HSE06 some of the charge is in a band at a charge of −4, so that state is left out.", "At a charge of +2, HSE06 leaves a force of 1.4 eV/Å, net of any in the perfect cell, on an atom, so that state might gain up to some tenths of an eV by relaxing.", "Where Mn has a partly filled d or f shell, its levels are less sure, since its structures and spins come from semilocal functionals, and a hybrid too can misplace such a shell. At a charge of +2 the host's own atoms have taken moments in the hybrid, which the runs without spin lack. That can make it far too stable, so these levels and energies can't be trusted. That near the valence-band top, and at so high a charge, (+2/+1) may not lie in the gap at all, given the error of the correction for the cell's size.", "These further numbers aren't settled. A state at a charge of −4 isn't counted, since some of the charge is in a band. If it is counted, then by HSE06's own states, at +2, +1, 0, −1, −2, −3 and −4, (−3/−4) lies 0.24 eV below the conduction-band bottom. The energy of so spread an electron depends on the cell. At its one k-point, the perfect crystal's lowest empty level lies 0.00 eV above the conduction-band bottom, and the electron gains up to 0.17 eV by exchange with itself.", "In r²SCAN another spin lay about as low at a charge of +1 and 0. The hybrid may not have been run with that spin, so such a charge may be more stable than it seems here."]}, "run_times": {"this_property": ["Our DFT code, r²SCAN single point (10 atoms, 4×4×4 k-mesh): 4 s on 4 vCPUs (AMD EPYC).", "Our DFT code, HSE06 single point (10 atoms, 4×4×4 k-mesh): 10 s on 16 vCPUs (AMD EPYC).", "Our DFT code, r²SCAN single point with band energies (10 atoms, 5×5×5 k-mesh, bands at 4 k-points): 6 s on 4 vCPUs (AMD EPYC).", "Our DFT code, r²SCAN DFPT Γ-point phonons, permittivity and Born charges with their ground state (10 atoms, 4×4×4 k-mesh, further k-points of its own for the field's response): 22 s on 4 vCPUs (AMD EPYC).", "pydefect, finite-size charge corrections, 45 runs: 1 to 3 s each on 4 vCPUs, summing to 92 s.", "Its runs, timed or not, include those on the perfect crystal, and the semilocal search for the defect's structures."]}}